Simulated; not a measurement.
{"formula": "LiTlHPO3", "space_group": "C2", "property": "point defect", "of": {"defect": "Tl vacancy"}, "method": {"name": "r²SCAN+rVV10 supercell at one k-point, searched from several starting structures in PBEsol, corrected for its size, and set against HSE06's band edges", "program": "VASP 6.6.1, with our DFT code for the band edges and the permittivity, and pydefect 0.10.1 for the correction"}, "notes": ["Charges from +1 to −3 were calculated, in a supercell of 84 atoms whose images lie 10.6 Å apart. There, at one mean-value k-point, away from Γ, VASP relaxed 13 defect structures with PBEsol, and then, with r²SCAN+rVV10, the best at each charge that the defect held. A relaxation stops, often at its first step in the second functional, once it is predicted to gain under 4 meV more in the first or 8 meV in the second, and that gain is counted. One that runs out of steps may have up to 50 meV left. The size correction (after Kumagai and Oba) uses a static permittivity of 9.6 to 13.7 by axis.", "The remaining notes are on the crystal's structure and ground state.", "The gap in r²SCAN+rVV10 is typically 20 to 30% too narrow, by our tests.", "With spin–orbit coupling a gap in r²SCAN+rVV10 is usually too narrow, so it needn't be nearer the real one than the gap without."], "caution": "Some of these results are doubtful; see the notes after them.", "structure": {"cell": {"a": 14.194, "b": 5.006, "c": 5.317, "beta": 90.73}, "sites": [["Li", "4c", 0.2483, 0, 0.1843], ["Tl", "4c", 0.0891, 0.0319, 0.7497], ["H", "4c", 0.0568, 0.6013, 0.2177], ["P", "4c", 0.1429, 0.4919, 0.3083], ["O", "4c", 0.1362, 0.1904, 0.268], ["O", "4c", 0.1494, 0.5633, 0.5871], ["O", "4c", 0.2202, 0.6218, 0.1512]], "relaxed_in": "r²SCAN+rVV10", "starting_structure": "a measured one from the Crystallography Open Database"}, "values": {"host_band_gap_eV": 5.14, "stable_charges": [-1, -2], "further_charges_may_be_stable": true, "transition_levels": [{"charges": "-1/-2", "above_valence_band_eV": 4.94, "below_conduction_band_eV": 0.2}], "formation_energy_with_fermi_level_at_valence_band_top_eV": {"-1": 3.52, "-2": 8.46, "-3": 13.69}, "formation_energy_with_fermi_level_in_mid_gap_eV": 0.96, "growth_for_these_energies": {"chemical_potentials_from_elements_at_0_K_eV": {"Tl": -0.04}, "in_equilibrium_with": ["solid PH₃ from our own calculations", "solid Tl₃PO₄ from the Materials Project", "solid TlH₂PO₄ from the Materials Project", "solid TlP₂ (structure by analogy)"]}, "unpaired_electrons": {"-1": 0, "-2": 1}, "capture_of_a_carrier": {"charge_before": -2, "captures": "hole", "zero_phonon_line_eV": 4.94, "relaxation_energy_eV": 0.89, "mean_phonon_energy_meV": 40, "huang_rhys_factor": null, "classical_barrier_to_nonradiative_capture_eV": 4.59, "emission_peak_if_radiative_eV": 4.05, "emission_width_at_300_K_eV": 0.55}}, "ground_state": {"method": "r²SCAN+rVV10", "program": "our DFT code", "energy_above_hull_meV_per_atom": 1, "magnetic_order": "none"}, "notes_on_the_results": {"notes": ["Aligned by the mean electrostatic potential, HSE06's valence-band top lies 0.41 eV below r²SCAN+rVV10's, and its conduction-band bottom 0.25 eV above r²SCAN+rVV10's, whose gap is 4.47 eV with the supercell's settings. These values leave out spin–orbit coupling, which narrows the ground state's gap by 0.39 eV. Unless it is said below, a deep level stays put while those edges move, so its depth changes by that edge's shift.", "At a charge of −1, its 5 nearest O (at first 2.65 to 2.94 Å away) move by up to 0.3 Å outwards, its nearest H (at first 3.00 Å away) moves by under 0.05 Å on average, and its nearest Li (at first 3.22 Å away) moves about 0.1 Å inwards. At a charge of −2, with one unpaired electron and 66% of the atoms' spin on two Tl, its 5 nearest O (at first 2.65 to 2.94 Å away) move by 0.1 to 0.3 Å outwards, its nearest H (at first 3.00 Å away) moves about 0.05 Å inwards, and its nearest Li (at first 3.22 Å away) moves about 0.05 Å inwards. At a charge of +1, its 5 nearest O (at first 2.65 to 2.94 Å away) move by up to 0.7 Å outwards and 0.3 Å inwards, its nearest H (at first 3.00 Å away) moves about 0.15 Å inwards, and its nearest Li (at first 3.22 Å away) moves about 0.05 Å inwards.", "At a charge of −3 it or the atoms near it can rearrange, but the best such structure that was found misses being stable by 0.08 eV where it comes nearest: its 5 nearest O (at first 2.65 to 2.94 Å away) move by up to 0.4 Å outwards, its nearest H (at first 3.00 Å away) moves by under 0.05 Å on average, and its nearest Li (at first 3.22 Å away) moves about 0.05 Å outwards.", "By these energies the crystal can't form from H₂ and O₂ at 1000 K and 1 bar (−0.71 eV for H and −1.10 eV for O), so the growth that needs the least of those gases is taken, whether or not it is the best.", "At a charge of −2 the defect can capture a hole from the valence-band top, which frees 4.94 eV. The atoms then move, by 7.3 amu^½ Å in mass-weighted distance, and give 0.89 eV to phonons, so the emission peaks at 4.05 eV. Of that relaxation, 0.28 eV is the correction for the cell's size, mostly for the ions' polarisation beyond it. The motion and its forces are only those within the cell. By the forces that set off that motion, the phonons' mean energy is 40 meV, and so the Huang–Rhys factor is 22. That makes the band 0.45 eV wide at half its height in the cold, and 0.55 eV at 300 K. The two states' parabolas cross 4.6 eV up, which is the classical barrier to capture without light. Any error in HSE06's gap passes into these energies. Stiff modes rule the phonons' mean energy, and far softer ones the atoms' motion, so that Huang–Rhys factor can't be trusted. The hole is taken from its band's edge, though by this method it first traps itself in this crystal, by 0.78 eV, which would lower the zero-phonon line by as much. In our tests in GaN, this method's emission peaks were 0.15 to 0.9 eV too low.", "That near the conduction-band bottom, and at so high a charge, (−1/−2) may not lie in the gap at all, given the error of the correction for the cell's size. Not every starting structure settled in the search for a distortion that traps a hole at a charge of −3, so a lower state at a charge of −2 may have been missed.", "These further numbers aren't settled. At a charge of −2 the search for a trapped hole found one that is bound by 5.17 eV, but its level reached the gap's other edge, where this method can't follow it. With a calculated band mass of 1.9 free-electron masses, a hydrogen-like model would bind the hole at a charge of 0 by roughly 0.2 eV.", "At a charge of +1, but for the move of the valence-band top to HSE06's, holes are bound hardly more deeply than in the perfect crystal, if at all, and may lie on the host. So that charge isn't counted. Whether a charge more positive than −1 is stable isn't known, since that turns on an energy that this method can't give.", "These numbers aren't settled, and are only for information. With the Fermi level at the valence-band top, the formation energy came out at 2.15 eV at a charge of +1. Counted from the valence-band top, the runs put the level (+1/−1) at 0.69 eV.", "With the Fermi level less than 1.61 eV below the conduction-band bottom its energy is below zero, so it would form until it had pushed the Fermi level back.", "The size correction reaches 2.0 eV, so the energy at a charge of −3 is less sure. The level (−1/−2) lies inside r²SCAN's own conduction band, and would leave the gap if it moved with that edge to HSE06's. By this method, the last electron at a charge of −2 is bound hardly more deeply, if at all, than one that traps itself in the perfect crystal, which gains 0.86 eV with its self-interaction avoided. So it may belong or pass to the host, and that charge may not be stable. In such a compound of Tl, HSE06's gap may be too wide as well as too narrow, and the levels' depths err with it. The edges' error also passes into the formation energies of charged states, and of those with a shallow or localised carrier."], "on_the_method": {"known_error": "This sort of defect wasn't checked systematically, but donors' levels deeper than 0.1 eV were 0.4 eV from measured ones on average, and anion vacancies' 0.6 eV; formation energies were 0.5 eV off for Schottky and Frenkel pairs, nearly all in halides, and a like calculation of neutral oxygen vacancies was 0.8 eV off."}}, "run_times": {"this_property": ["Our DFT code, r²SCAN single point, 2 runs (14 atoms): 11 s (60 k-points) and 19 s (192 k-points) on 4 vCPUs (AMD EPYC).", "Our DFT code, r²SCAN single point with band energies, 2 runs (14 atoms, 60 k-points): 8 s (bands at 68 k-points) and 11 s (bands at 110 k-points) on 16 vCPUs (AMD EPYC).", "Our DFT code, HSE06 single point with band energies (14 atoms, 36 k-points, bands at 7 k-points): 58 s on 16 vCPUs (Intel Xeon).", "Our DFT code, r²SCAN single point with band energies (14 atoms, 100 k-points, bands at 4 k-points): 15 s on 4 vCPUs (Intel Xeon).", "Our DFT code, r²SCAN DFPT Γ-point phonons, permittivity and Born charges with their ground state (14 atoms, 60 k-points, further k-points of its own for the field's response): 39 s on 16 vCPUs (Intel Xeon).", "pydefect, finite-size charge corrections, 29 runs: 2 to 3 s each on 4 vCPUs, summing to 70 s.", "Its runs, timed or not, include those on the perfect crystal, and any on an element, but not those behind its hull of competing phases."]}}